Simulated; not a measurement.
{"material": "amorphous La₀.₆Tm₀.₄O₁.₅ on 4H-SiC", "family": "amorphous insulators on GaN and silicon carbide", "design": {"channel": "4H-SiC", "host": "La", "guest": "Tm", "share": 0.4, "nitrogen": 0}, "what": "one periodic stack of partly crystallised La₀.₆Tm₀.₄O₁.₅ and 4H-SiC(0001), with two interfaces", "formula": "La20Tm14C120H24O63Si120", "method": "Quenched from the melt with the learned potential PET-MAD, and partly relaxed in r²SCAN (our DFT code) with the channel's inner planes held. The barriers use this stack's line-up, HSE06 edges for the channel, and dielectric-dependent PBE0 edges for the vibrating glass. The channel is two mirrored halves, whose backs are capped with hydrogen and face each other across a gap.", "check_against_measurements": {"summary": "Barriers for holes were compared with 18 photoemission values from three groups, mostly of simple oxides on GaN. A change of insulator within one group's values was 0.63 eV off, against 1.03 eV for predicting no change, but among the metal oxides alone it was hardly better than predicting no change. Barriers for electrons failed the same check (1.6 eV off, no better than no change), and oxynitrides, the interface's own dipole and the other properties are unchecked.", "properties": {"barrier for holes": {"bar": "missed, with an error in a change of 0.63 eV, where 0.5 was allowed and predicting no change gives 1.03", "least_change_taken_as_resolved": "0.65 eV"}}, "failed": {"barrier for electrons": "an error in a change of 1.63 eV, against a bar of 0.50 and 1.60 for predicting no change"}}, "known_limit": "Against 12 measured cases on GaN and SiC, ten of this method's conduction edges were within about 0.8 eV, as often high as low. MgO's was about 3 eV too low, and that of an oxide of Al and Ti 1.5 eV too high. So a change in the barrier for electrons between insulators was no better than predicting none. Where our DFT code holds a lanthanide's 4f shell in the core, it uses pslibrary's PAW files with an added f projector. That projector was set by agreement with VASP, so a repeat in VASP isn't wholly independent.", "caveats": ["The learned potential treated Tm as Lu. DFT has Tm with its 4f shell in the core, so the edges leave out any 4f levels.", "By our own rule, a cell is partly crystallised if its cations' strongest Bragg peak is over half a perfect crystal's. Glassy ones have 0.15 to 0.4 of it, and some lie between.", "The hybrid's gaps of these glasses can miss those of real films by about 2 eV either way. Silica's is 9.9 eV against a measured 8.9 (Afanas'ev and Stesmans, 2000), and MgO's barriers on GaN are 2.3 eV for holes and 0.1 for electrons, against a measured 1.2 and 2.8 (Supardan and colleagues, 2019)."], "quench_ps": 13.8, "partly_crystallised": true, "strongest_bragg_peak_of_the_cations": 0.789, "barriers_ev": {"electrons": 0.08, "holes": 2.163}, "r2scan_gap_at_one_k_point_ev": 1.85, "largest_force_left_ev_angstrom": 0.062, "structure_from_learned_potential": {"lattice_angstrom": [[9.228, 5.328, 0.0], [-9.228, 5.328, 0.0], [0.0, 0.0, 46.078]], "sites_fractional": [["Si", 0.0036, 0.5056, 0.5965], ["Si", 0.1699, 0.8357, 0.5963], ["Si", 0.0017, 0.0004, 0.5951], ["Si", 0.1697, 0.3329, 0.5954], ["Si", 0.3338, 0.6699, 0.5934], ["Si", 0.3357, 0.1698, 0.5952], ["Si", 0.5017, 0.5051, 0.5953], ["Si", 0.6641, 0.8355, 0.5954], ["Si", 0.5005, 0.0015, 0.5957], ["Si", 0.673, 0.3376, 0.5955], ["Si", 0.8302, 0.6713, 0.5944], ["Si", 0.8346, 0.1679, 0.5872], ["C", 0.1663, 0.6688, 0.5809], ["C", 0.3347, 0.0025, 0.5817], ["C", 0.1678, 0.1676, 0.5811], ["C", 0.3333, 0.5006, 0.5812], ["C", 0.5007, 0.8369, 0.5806], ["C", 0.5038, 0.3371, 0.5818], ["C", 0.6649, 0.6703, 0.5805], ["C", 0.8342, 0.0004, 0.5811], ["C", 0.6675, 0.1682, 0.5811], ["C", 0.837, 0.5044, 0.5818], ["C", 0.0022, 0.8348, 0.5815], ["C", 0.0025, 0.3367, 0.582], ["Si", 0.1661, 0.6675, 0.5402], ["Si", 0.3329, 0.9998, 0.5406], ["Si", 0.1674, 0.1667, 0.5403], ["Si", 0.3337, 0.4998, 0.5402], ["Si", 0.4997, 0.8337, 0.5401], ["Si", 0.5007, 0.3344, 0.5406], ["Si", 0.6657, 0.6668, 0.5401], ["Si", 0.8333, 0.9992, 0.5395], ["Si", 0.6659, 0.1667, 0.5395], ["Si", 0.8342, 0.5014, 0.5406], ["Si", 0.001, 0.8335, 0.5405], ["Si", 0.0011, 0.3348, 0.5397], ["C", 0.1667, 0.5, 0.5266], ["C", 0.3333, 0.8333, 0.5266], ["C", 0.1667, 1.0, 0.5266], ["C", 0.3333, 0.3333, 0.5266], ["C", 0.5, 0.6667, 0.5266], ["C", 0.5, 0.1667, 0.5266], ["C", 0.6667, 0.5, 0.5266], ["C", 0.8333, 0.8333, 0.5266], ["C", 0.6667, 1.0, 0.5266], ["C", 0.8333, 0.3333, 0.5266], ["C", 0.0, 0.6667, 0.5266], ["C", 0.0, 0.1667, 0.5266], ["Si", 0.1667, 0.5, 0.4855], ["Si", 0.3333, 0.8333, 0.4855], ["Si", 0.1667, 1.0, 0.4855], ["Si", 0.3333, 0.3333, 0.4855], ["Si", 0.5, 0.6667, 0.4855], ["Si", 0.5, 0.1667, 0.4855], ["Si", 0.6667, 0.5, 0.4855], ["Si", 0.8333, 0.8333, 0.4855], ["Si", 0.6667, 1.0, 0.4855], ["Si", 0.8333, 0.3333, 0.4855], ["Si", 0.0, 0.6667, 0.4855], ["Si", 0.0, 0.1667, 0.4855], ["C", 0.1667, 0.6667, 0.4718], ["C", 0.3333, 0.0, 0.4718], ["C", 0.1667, 0.1667, 0.4718], ["C", 0.3333, 0.5, 0.4718], ["C", 0.5, 0.8333, 0.4718], ["C", 0.5, 0.3333, 0.4718], ["C", 0.6667, 0.6667, 0.4718], ["C", 0.8333, 0.0, 0.4718], ["C", 0.6667, 0.1667, 0.4718], ["C", 0.8333, 0.5, 0.4718], ["C", 0.0, 0.8333, 0.4718], ["C", 0.0, 0.3333, 0.4718], ["Si", 0.1667, 0.6667, 0.4308], ["Si", 0.3333, 0.0, 0.4308], ["Si", 0.1667, 0.1667, 0.4308], ["Si", 0.3333, 0.5, 0.4308], ["Si", 0.5, 0.8333, 0.4308], ["Si", 0.5, 0.3333, 0.4308], ["Si", 0.6667, 0.6667, 0.4308], ["Si", 0.8333, 0.0, 0.4308], ["Si", 0.6667, 0.1667, 0.4308], ["Si", 0.8333, 0.5, 0.4308], ["Si", 0.0, 0.8333, 0.4308], ["Si", 0.0, 0.3333, 0.4308], ["C", 1.0, 0.5, 0.4173], ["C", 0.1667, 0.8333, 0.4173], ["C", 0.0, 0.0, 0.4173], ["C", 0.1667, 0.3333, 0.4173], ["C", 0.3333, 0.6667, 0.4173], ["C", 0.3333, 0.1667, 0.4173], ["C", 0.5, 0.5, 0.4173], ["C", 0.6667, 0.8333, 0.4173], ["C", 0.5, 1.0, 0.4173], ["C", 0.6667, 0.3333, 0.4173], ["C", 0.8333, 0.6667, 0.4173], ["C", 0.8333, 0.1667, 0.4173], ["Si", 1.0, 0.5, 0.3762], ["Si", 0.1667, 0.8333, 0.3762], ["Si", 0.0, 0.0, 0.3762], ["Si", 0.1667, 0.3333, 0.3762], ["Si", 0.3333, 0.6667, 0.3762], ["Si", 0.3333, 0.1667, 0.3762], ["Si", 0.5, 0.5, 0.3762], ["Si", 0.6667, 0.8333, 0.3762], ["Si", 0.5, 1.0, 0.3762], ["Si", 0.6667, 0.3333, 0.3762], ["Si", 0.8333, 0.6667, 0.3762], ["Si", 0.8333, 0.1667, 0.3762], ["C", 0.1667, 0.6667, 0.3625], ["C", 0.3333, 0.0, 0.3625], ["C", 0.1667, 0.1667, 0.3625], ["C", 0.3333, 0.5, 0.3625], ["C", 0.5, 0.8333, 0.3625], ["C", 0.5, 0.3333, 0.3625], ["C", 0.6667, 0.6667, 0.3625], ["C", 0.8333, 0.0, 0.3625], ["C", 0.6667, 0.1667, 0.3625], ["C", 0.8333, 0.5, 0.3625], ["C", 0.0, 0.8333, 0.3625], ["C", 0.0, 0.3333, 0.3625], ["H", 0.1667, 0.6667, 0.3393], ["H", 0.3333, 0.0, 0.3393], ["H", 0.1667, 0.1667, 0.3393], ["H", 0.3333, 0.5, 0.3393], ["H", 0.5, 0.8333, 0.3393], ["H", 0.5, 0.3333, 0.3393], ["H", 0.6667, 0.6667, 0.3393], ["H", 0.8333, 0.0, 0.3393], ["H", 0.6667, 0.1667, 0.3393], ["H", 0.8333, 0.5, 0.3393], ["H", 0.0, 0.8333, 0.3393], ["H", 0.0, 0.3333, 0.3393], ["Si", 0.9953, 0.5049, 0.9999], ["Si", 0.1624, 0.8373, 0.001], ["Si", 0.0079, 0.0061, 0.0005], ["Si", 0.1673, 0.3329, 0.9997], ["Si", 0.3266, 0.6641, 0.0], ["Si", 0.3377, 0.1657, 0.0005], ["Si", 0.5008, 0.5015, 0.9982], ["Si", 0.6606, 0.8329, 0.0005], ["Si", 0.4897, 0.9929, 0.001], ["Si", 0.6685, 0.3361, 0.9999], ["Si", 0.834, 0.6781, 0.0001], ["Si", 0.8317, 0.1659, 0.9969], ["C", 0.1638, 0.668, 0.0138], ["C", 0.3307, 0.9993, 0.0153], ["C", 0.1716, 0.1707, 0.0141], ["C", 0.3334, 0.5006, 0.0128], ["C", 0.4944, 0.8299, 0.0142], ["C", 0.502, 0.3367, 0.0132], ["C", 0.6632, 0.668, 0.0134], ["C", 0.8334, 0.0012, 0.012], ["C", 0.6642, 0.164, 0.0121], ["C", 0.8311, 0.5057, 0.0136], ["C", 0.9988, 0.8377, 0.0149], ["C", 0.9973, 0.3339, 0.0119], ["Si", 0.1662, 0.6668, 0.0546], ["Si", 0.3329, 1.0, 0.0553], ["Si", 0.1677, 0.1674, 0.0548], ["Si", 0.3336, 0.5001, 0.0543], ["Si", 0.4987, 0.8324, 0.0549], ["Si", 0.5005, 0.3344, 0.0543], ["Si", 0.6658, 0.6665, 0.0545], ["Si", 0.8334, 0.0006, 0.054], ["Si", 0.6666, 0.1662, 0.054], ["Si", 0.8329, 0.5013, 0.0545], ["Si", 0.9997, 0.834, 0.0551], ["Si", 0.9991, 0.3329, 0.0538], ["C", 0.1667, 0.5, 0.0682], ["C", 0.3333, 0.8333, 0.0682], ["C", 0.1667, 1.0, 0.0682], ["C", 0.3333, 0.3333, 0.0682], ["C", 0.5, 0.6667, 0.0682], ["C", 0.5, 0.1667, 0.0682], ["C", 0.6667, 0.5, 0.0682], ["C", 0.8333, 0.8333, 0.0682], ["C", 0.6667, 1.0, 0.0682], ["C", 0.8333, 0.3333, 0.0682], ["C", 0.0, 0.6667, 0.0682], ["C", 0.0, 0.1667, 0.0682], ["Si", 0.1667, 0.5, 0.1093], ["Si", 0.3333, 0.8333, 0.1093], ["Si", 0.1667, 1.0, 0.1093], ["Si", 0.3333, 0.3333, 0.1093], ["Si", 0.5, 0.6667, 0.1093], ["Si", 0.5, 0.1667, 0.1093], ["Si", 0.6667, 0.5, 0.1093], ["Si", 0.8333, 0.8333, 0.1093], ["Si", 0.6667, 1.0, 0.1093], ["Si", 0.8333, 0.3333, 0.1093], ["Si", 0.0, 0.6667, 0.1093], ["Si", 0.0, 0.1667, 0.1093], ["C", 0.1667, 0.6667, 0.123], ["C", 0.3333, 0.0, 0.123], ["C", 0.1667, 0.1667, 0.123], ["C", 0.3333, 0.5, 0.123], ["C", 0.5, 0.8333, 0.123], ["C", 0.5, 0.3333, 0.123], ["C", 0.6667, 0.6667, 0.123], ["C", 0.8333, 0.0, 0.123], ["C", 0.6667, 0.1667, 0.123], ["C", 0.8333, 0.5, 0.123], ["C", 0.0, 0.8333, 0.123], ["C", 0.0, 0.3333, 0.123], ["Si", 0.1667, 0.6667, 0.1639], ["Si", 0.3333, 0.0, 0.1639], ["Si", 0.1667, 0.1667, 0.1639], ["Si", 0.3333, 0.5, 0.1639], ["Si", 0.5, 0.8333, 0.1639], ["Si", 0.5, 0.3333, 0.1639], ["Si", 0.6667, 0.6667, 0.1639], ["Si", 0.8333, 0.0, 0.1639], ["Si", 0.6667, 0.1667, 0.1639], ["Si", 0.8333, 0.5, 0.1639], ["Si", 0.0, 0.8333, 0.1639], ["Si", 0.0, 0.3333, 0.1639], ["C", 1.0, 0.5, 0.1775], ["C", 0.1667, 0.8333, 0.1775], ["C", 0.0, 0.0, 0.1775], ["C", 0.1667, 0.3333, 0.1775], ["C", 0.3333, 0.6667, 0.1775], ["C", 0.3333, 0.1667, 0.1775], ["C", 0.5, 0.5, 0.1775], ["C", 0.6667, 0.8333, 0.1775], ["C", 0.5, 1.0, 0.1775], ["C", 0.6667, 0.3333, 0.1775], ["C", 0.8333, 0.6667, 0.1775], ["C", 0.8333, 0.1667, 0.1775], ["Si", 1.0, 0.5, 0.2186], ["Si", 0.1667, 0.8333, 0.2186], ["Si", 0.0, 0.0, 0.2186], ["Si", 0.1667, 0.3333, 0.2186], ["Si", 0.3333, 0.6667, 0.2186], ["Si", 0.3333, 0.1667, 0.2186], ["Si", 0.5, 0.5, 0.2186], ["Si", 0.6667, 0.8333, 0.2186], ["Si", 0.5, 1.0, 0.2186], ["Si", 0.6667, 0.3333, 0.2186], ["Si", 0.8333, 0.6667, 0.2186], ["Si", 0.8333, 0.1667, 0.2186], ["C", 0.1667, 0.6667, 0.2323], ["C", 0.3333, 0.0, 0.2323], ["C", 0.1667, 0.1667, 0.2323], ["C", 0.3333, 0.5, 0.2323], ["C", 0.5, 0.8333, 0.2323], ["C", 0.5, 0.3333, 0.2323], ["C", 0.6667, 0.6667, 0.2323], ["C", 0.8333, 0.0, 0.2323], ["C", 0.6667, 0.1667, 0.2323], ["C", 0.8333, 0.5, 0.2323], ["C", 0.0, 0.8333, 0.2323], ["C", 0.0, 0.3333, 0.2323], ["H", 0.1667, 0.6667, 0.2555], ["H", 0.3333, 0.0, 0.2555], ["H", 0.1667, 0.1667, 0.2555], ["H", 0.3333, 0.5, 0.2555], ["H", 0.5, 0.8333, 0.2555], ["H", 0.5, 0.3333, 0.2555], ["H", 0.6667, 0.6667, 0.2555], ["H", 0.8333, 0.0, 0.2555], ["H", 0.6667, 0.1667, 0.2555], ["H", 0.8333, 0.5, 0.2555], ["H", 0.0, 0.8333, 0.2555], ["H", 0.0, 0.3333, 0.2555], ["La", 0.0704, 0.4228, 0.932], ["O", 0.3266, 0.0459, 0.7497], ["O", 0.2853, 0.432, 0.8124], ["O", 0.3383, 0.0219, 0.8593], ["Tm", 0.1993, 0.5052, 0.6592], ["O", 0.7621, 0.5342, 0.875], ["La", 0.5274, 0.5121, 0.7929], ["O", 0.8785, 0.9615, 0.7738], ["O", 0.6806, 0.3376, 0.9646], ["La", 0.7507, 0.5778, 0.7293], ["O", 0.1728, 0.3312, 0.9642], ["O", 0.5119, 0.3898, 0.7459], ["O", 0.5045, 0.5104, 0.6313], ["O", 0.8532, 0.4291, 0.7334], ["O", 0.9945, 0.8082, 0.854], ["O", 0.0901, 0.6403, 0.9108], ["Tm", 0.4273, 0.8888, 0.864], ["La", 0.075, 0.2069, 0.7878], ["O", 0.5448, 0.3097, 0.8152], ["La", 0.6732, 0.9384, 0.7974], ["O", 0.5039, 0.5057, 0.9618], ["O", 0.0185, 0.607, 0.811], ["O", 0.7223, 0.7946, 0.7099], ["O", 0.4327, 0.6758, 0.6788], ["La", 0.4665, 0.7488, 0.7269], ["O", 0.7615, 0.5679, 0.7809], ["O", 0.0634, 0.9059, 0.6925], ["O", 0.2915, 0.2492, 0.8767], ["La", 0.257, 0.444, 0.8627], ["Tm", 0.2609, 0.7916, 0.9378], ["Tm", 0.636, 0.6995, 0.6631], ["O", 0.1668, 0.3304, 0.6307], ["O", 0.3149, 0.6578, 0.9636], ["O", 0.8692, 0.1734, 0.8195], ["O", 0.1492, 0.3532, 0.6934], ["O", 0.665, 0.8426, 0.6301], ["La", 0.3976, 0.0751, 0.798], ["La", 0.1502, 0.1311, 0.6643], ["O", 0.5033, 0.0051, 0.6306], ["La", 0.0136, 0.5985, 0.8625], ["O", 0.8172, 0.6776, 0.6293], ["La", 0.5342, 0.1743, 0.7249], ["Tm", 0.1952, 0.8584, 0.7243], ["O", 0.3382, 0.1803, 0.6306], ["O", 0.2673, 0.6655, 0.8527], ["O", 0.1533, 0.0545, 0.8135], ["Tm", 0.9375, 0.9448, 0.7293], ["O", 0.2226, 0.7056, 0.7489], ["La", 0.8232, 0.3788, 0.7853], ["La", 0.9435, 0.7884, 0.7984], ["O", 0.6891, 0.5335, 0.6803], ["Tm", 0.5315, 0.3523, 0.6546], ["O", 0.5124, 0.7219, 0.7765], ["La", 0.8495, 0.9379, 0.9362], ["La", 0.2487, 0.6302, 0.7956], ["La", 0.7564, 0.533, 0.9311], ["Tm", 0.8521, 0.1539, 0.8641], ["La", 0.5451, 0.2823, 0.8653], ["O", 0.4644, 0.968, 0.9657], ["O", 0.3553, 0.1607, 0.9658], ["O", 0.4561, 0.9063, 0.8176], ["O", 0.6455, 0.8309, 0.9647], ["O", 0.828, 0.1588, 0.9601], ["O", 0.9853, 0.7924, 0.7468], ["O", 0.3097, 0.5135, 0.7404], ["O", 0.8345, 0.7059, 0.965], ["O", 0.3305, 0.6733, 0.6283], ["Tm", 0.3711, 0.8449, 0.6589], ["O", 0.0451, 0.4027, 0.7725], ["O", 0.6812, 0.3314, 0.6303], ["Tm", 0.0939, 0.4866, 0.7282], ["O", 0.0282, 0.0216, 0.9654], ["O", 0.3134, 0.4958, 0.9117], ["O", 0.0175, 0.5095, 0.632], ["O", 0.4144, 0.9361, 0.7028], ["O", 0.9968, 0.9992, 0.6299], ["Tm", 0.3044, 0.3304, 0.7232], ["O", 0.4525, 0.8484, 0.9104], ["O", 0.1774, 0.8323, 0.6322], ["O", 0.9862, 0.5141, 0.9647], ["O", 0.6866, 0.713, 0.9108], ["O", 0.1117, 0.1593, 0.7398], ["O", 0.3888, 0.2417, 0.6907], ["O", 0.1555, 0.8465, 0.9664], ["O", 0.0122, 0.3571, 0.8789], ["La", 0.6069, 0.1319, 0.9342], ["O", 0.1478, 0.6461, 0.6891], ["Tm", 0.7827, 0.7494, 0.8675], ["Tm", 0.4897, 0.677, 0.9332], ["Tm", 0.1465, 0.0348, 0.8583], ["O", 0.7068, 0.7474, 0.8256], ["O", 0.5484, 0.3031, 0.9144], ["O", 0.6451, 0.1169, 0.8767], ["La", 0.9697, 0.6736, 0.6622], ["La", 0.3261, 0.2852, 0.9314], ["O", 0.6209, 0.1341, 0.7697], ["O", 0.9051, 0.9962, 0.88]]}, "structure_after_r2scan": {"lattice_angstrom": [[9.228, 5.328, 0.0], [-9.228, 5.328, 0.0], [0.0, 0.0, 46.078]], "sites_fractional": [["Si", 0.0043, 0.5028, 0.5961], ["Si", 0.1708, 0.8338, 0.5962], ["Si", 0.0007, 0.9985, 0.595], ["Si", 0.1687, 0.3296, 0.5952], ["Si", 0.3336, 0.6671, 0.5931], ["Si", 0.335, 0.1673, 0.5947], ["Si", 0.5015, 0.5022, 0.5954], ["Si", 0.6629, 0.834, 0.5957], ["Si", 0.5012, 0.001, 0.5951], ["Si", 0.6746, 0.3358, 0.595], ["Si", 0.8303, 0.6701, 0.5946], ["Si", 0.8341, 0.1663, 0.5873], ["C", 0.167, 0.6672, 0.5807], ["C", 0.3347, 0.0009, 0.5815], ["C", 0.1673, 0.1652, 0.5809], ["C", 0.3334, 0.4984, 0.5813], ["C", 0.5002, 0.8351, 0.5806], ["C", 0.504, 0.3351, 0.5819], ["C", 0.6648, 0.6688, 0.5809], ["C", 0.8333, 0.9988, 0.5812], ["C", 0.6678, 0.1669, 0.5806], ["C", 0.8377, 0.5038, 0.5818], ["C", 0.0022, 0.8332, 0.5817], ["C", 0.0022, 0.3343, 0.5817], ["Si", 0.1661, 0.6672, 0.5402], ["Si", 0.3328, 0.9993, 0.5405], ["Si", 0.1672, 0.1662, 0.5403], ["Si", 0.3338, 0.4993, 0.5403], ["Si", 0.4997, 0.8333, 0.5401], ["Si", 0.5009, 0.3341, 0.5406], ["Si", 0.6655, 0.6666, 0.5403], ["Si", 0.833, 0.9989, 0.5395], ["Si", 0.666, 0.1663, 0.5393], ["Si", 0.8345, 0.5015, 0.5406], ["Si", 0.0012, 0.8332, 0.5406], ["Si", 0.0009, 0.3343, 0.5396], ["C", 0.1667, 0.5, 0.5266], ["C", 0.3333, 0.8333, 0.5266], ["C", 0.1667, 1.0, 0.5266], ["C", 0.3333, 0.3333, 0.5266], ["C", 0.5, 0.6667, 0.5266], ["C", 0.5, 0.1667, 0.5266], ["C", 0.6667, 0.5, 0.5266], ["C", 0.8333, 0.8333, 0.5266], ["C", 0.6667, 1.0, 0.5266], ["C", 0.8333, 0.3333, 0.5266], ["C", 0.0, 0.6667, 0.5266], ["C", 0.0, 0.1667, 0.5266], ["Si", 0.1667, 0.5, 0.4855], ["Si", 0.3333, 0.8333, 0.4855], ["Si", 0.1667, 1.0, 0.4855], ["Si", 0.3333, 0.3333, 0.4855], ["Si", 0.5, 0.6667, 0.4855], ["Si", 0.5, 0.1667, 0.4855], ["Si", 0.6667, 0.5, 0.4855], ["Si", 0.8333, 0.8333, 0.4855], ["Si", 0.6667, 1.0, 0.4855], ["Si", 0.8333, 0.3333, 0.4855], ["Si", 0.0, 0.6667, 0.4855], ["Si", 0.0, 0.1667, 0.4855], ["C", 0.1667, 0.6667, 0.4718], ["C", 0.3333, 0.0, 0.4718], ["C", 0.1667, 0.1667, 0.4718], ["C", 0.3333, 0.5, 0.4718], ["C", 0.5, 0.8333, 0.4718], ["C", 0.5, 0.3333, 0.4718], ["C", 0.6667, 0.6667, 0.4718], ["C", 0.8333, 0.0, 0.4718], ["C", 0.6667, 0.1667, 0.4718], ["C", 0.8333, 0.5, 0.4718], ["C", 0.0, 0.8333, 0.4718], ["C", 0.0, 0.3333, 0.4718], ["Si", 0.1667, 0.6667, 0.4308], ["Si", 0.3333, 0.0, 0.4308], ["Si", 0.1667, 0.1667, 0.4308], ["Si", 0.3333, 0.5, 0.4308], ["Si", 0.5, 0.8333, 0.4308], ["Si", 0.5, 0.3333, 0.4308], ["Si", 0.6667, 0.6667, 0.4308], ["Si", 0.8333, 0.0, 0.4308], ["Si", 0.6667, 0.1667, 0.4308], ["Si", 0.8333, 0.5, 0.4308], ["Si", 0.0, 0.8333, 0.4308], ["Si", 0.0, 0.3333, 0.4308], ["C", 1.0, 0.5, 0.4173], ["C", 0.1667, 0.8333, 0.4173], ["C", 0.0, 0.0, 0.4173], ["C", 0.1667, 0.3333, 0.4173], ["C", 0.3333, 0.6667, 0.4173], ["C", 0.3333, 0.1667, 0.4173], ["C", 0.5, 0.5, 0.4173], ["C", 0.6667, 0.8333, 0.4173], ["C", 0.5, 1.0, 0.4173], ["C", 0.6667, 0.3333, 0.4173], ["C", 0.8333, 0.6667, 0.4173], ["C", 0.8333, 0.1667, 0.4173], ["Si", 1.0, 0.5, 0.3762], ["Si", 0.1667, 0.8333, 0.3762], ["Si", 0.0, 0.0, 0.3762], ["Si", 0.1667, 0.3333, 0.3762], ["Si", 0.3333, 0.6667, 0.3762], ["Si", 0.3333, 0.1667, 0.3762], ["Si", 0.5, 0.5, 0.3762], ["Si", 0.6667, 0.8333, 0.3762], ["Si", 0.5, 1.0, 0.3762], ["Si", 0.6667, 0.3333, 0.3762], ["Si", 0.8333, 0.6667, 0.3762], ["Si", 0.8333, 0.1667, 0.3762], ["C", 0.1667, 0.6667, 0.3625], ["C", 0.3333, 0.0, 0.3625], ["C", 0.1667, 0.1667, 0.3625], ["C", 0.3333, 0.5, 0.3625], ["C", 0.5, 0.8333, 0.3625], ["C", 0.5, 0.3333, 0.3625], ["C", 0.6667, 0.6667, 0.3625], ["C", 0.8333, 0.0, 0.3625], ["C", 0.6667, 0.1667, 0.3625], ["C", 0.8333, 0.5, 0.3625], ["C", 0.0, 0.8333, 0.3625], ["C", 0.0, 0.3333, 0.3625], ["H", 0.1667, 0.6667, 0.3393], ["H", 0.3333, 0.0, 0.3393], ["H", 0.1667, 0.1667, 0.3393], ["H", 0.3333, 0.5, 0.3393], ["H", 0.5, 0.8333, 0.3393], ["H", 0.5, 0.3333, 0.3393], ["H", 0.6667, 0.6667, 0.3393], ["H", 0.8333, 0.0, 0.3393], ["H", 0.6667, 0.1667, 0.3393], ["H", 0.8333, 0.5, 0.3393], ["H", 0.0, 0.8333, 0.3393], ["H", 0.0, 0.3333, 0.3393], ["Si", 0.9949, 0.5023, 0.9998], ["Si", 0.1618, 0.8346, 0.0011], ["Si", 0.0079, 0.0039, 0.001], ["Si", 0.1687, 0.3305, 0.0001], ["Si", 0.327, 0.6614, 0.0004], ["Si", 0.3354, 0.1626, 0.0014], ["Si", 0.5011, 0.4986, 0.9989], ["Si", 0.6614, 0.8318, 0.0003], ["Si", 0.4888, 0.9911, 0.0011], ["Si", 0.6669, 0.3315, 0.0002], ["Si", 0.8338, 0.675, 0.0002], ["Si", 0.8335, 0.1645, 0.9972], ["C", 0.1636, 0.6657, 0.0136], ["C", 0.3299, 0.9967, 0.0155], ["C", 0.1704, 0.1683, 0.0147], ["C", 0.3339, 0.4986, 0.0131], ["C", 0.495, 0.8285, 0.014], ["C", 0.5014, 0.3336, 0.0135], ["C", 0.6638, 0.6666, 0.0134], ["C", 0.8335, 0.9995, 0.0122], ["C", 0.6644, 0.1613, 0.0122], ["C", 0.8304, 0.5028, 0.0134], ["C", 0.9985, 0.8351, 0.015], ["C", 0.9986, 0.3328, 0.0118], ["Si", 0.1661, 0.6664, 0.0546], ["Si", 0.3326, 0.9993, 0.0554], ["Si", 0.1675, 0.167, 0.055], ["Si", 0.3338, 0.4997, 0.0544], ["Si", 0.4988, 0.8321, 0.0548], ["Si", 0.5004, 0.3339, 0.0545], ["Si", 0.6659, 0.6663, 0.0545], ["Si", 0.8334, 0.0001, 0.054], ["Si", 0.6665, 0.1654, 0.054], ["Si", 0.8328, 0.5009, 0.0544], ["Si", 0.9996, 0.8335, 0.0551], ["Si", 0.9994, 0.3328, 0.0538], ["C", 0.1667, 0.5, 0.0682], ["C", 0.3333, 0.8333, 0.0682], ["C", 0.1667, 1.0, 0.0682], ["C", 0.3333, 0.3333, 0.0682], ["C", 0.5, 0.6667, 0.0682], ["C", 0.5, 0.1667, 0.0682], ["C", 0.6667, 0.5, 0.0682], ["C", 0.8333, 0.8333, 0.0682], ["C", 0.6667, 1.0, 0.0682], ["C", 0.8333, 0.3333, 0.0682], ["C", 0.0, 0.6667, 0.0682], ["C", 0.0, 0.1667, 0.0682], ["Si", 0.1667, 0.5, 0.1093], ["Si", 0.3333, 0.8333, 0.1093], ["Si", 0.1667, 1.0, 0.1093], ["Si", 0.3333, 0.3333, 0.1093], ["Si", 0.5, 0.6667, 0.1093], ["Si", 0.5, 0.1667, 0.1093], ["Si", 0.6667, 0.5, 0.1093], ["Si", 0.8333, 0.8333, 0.1093], ["Si", 0.6667, 1.0, 0.1093], ["Si", 0.8333, 0.3333, 0.1093], ["Si", 0.0, 0.6667, 0.1093], ["Si", 0.0, 0.1667, 0.1093], ["C", 0.1667, 0.6667, 0.123], ["C", 0.3333, 0.0, 0.123], ["C", 0.1667, 0.1667, 0.123], ["C", 0.3333, 0.5, 0.123], ["C", 0.5, 0.8333, 0.123], ["C", 0.5, 0.3333, 0.123], ["C", 0.6667, 0.6667, 0.123], ["C", 0.8333, 0.0, 0.123], ["C", 0.6667, 0.1667, 0.123], ["C", 0.8333, 0.5, 0.123], ["C", 0.0, 0.8333, 0.123], ["C", 0.0, 0.3333, 0.123], ["Si", 0.1667, 0.6667, 0.1639], ["Si", 0.3333, 0.0, 0.1639], ["Si", 0.1667, 0.1667, 0.1639], ["Si", 0.3333, 0.5, 0.1639], ["Si", 0.5, 0.8333, 0.1639], ["Si", 0.5, 0.3333, 0.1639], ["Si", 0.6667, 0.6667, 0.1639], ["Si", 0.8333, 0.0, 0.1639], ["Si", 0.6667, 0.1667, 0.1639], ["Si", 0.8333, 0.5, 0.1639], ["Si", 0.0, 0.8333, 0.1639], ["Si", 0.0, 0.3333, 0.1639], ["C", 1.0, 0.5, 0.1775], ["C", 0.1667, 0.8333, 0.1775], ["C", 0.0, 0.0, 0.1775], ["C", 0.1667, 0.3333, 0.1775], ["C", 0.3333, 0.6667, 0.1775], ["C", 0.3333, 0.1667, 0.1775], ["C", 0.5, 0.5, 0.1775], ["C", 0.6667, 0.8333, 0.1775], ["C", 0.5, 1.0, 0.1775], ["C", 0.6667, 0.3333, 0.1775], ["C", 0.8333, 0.6667, 0.1775], ["C", 0.8333, 0.1667, 0.1775], ["Si", 1.0, 0.5, 0.2186], ["Si", 0.1667, 0.8333, 0.2186], ["Si", 0.0, 0.0, 0.2186], ["Si", 0.1667, 0.3333, 0.2186], ["Si", 0.3333, 0.6667, 0.2186], ["Si", 0.3333, 0.1667, 0.2186], ["Si", 0.5, 0.5, 0.2186], ["Si", 0.6667, 0.8333, 0.2186], ["Si", 0.5, 1.0, 0.2186], ["Si", 0.6667, 0.3333, 0.2186], ["Si", 0.8333, 0.6667, 0.2186], ["Si", 0.8333, 0.1667, 0.2186], ["C", 0.1667, 0.6667, 0.2323], ["C", 0.3333, 0.0, 0.2323], ["C", 0.1667, 0.1667, 0.2323], ["C", 0.3333, 0.5, 0.2323], ["C", 0.5, 0.8333, 0.2323], ["C", 0.5, 0.3333, 0.2323], ["C", 0.6667, 0.6667, 0.2323], ["C", 0.8333, 0.0, 0.2323], ["C", 0.6667, 0.1667, 0.2323], ["C", 0.8333, 0.5, 0.2323], ["C", 0.0, 0.8333, 0.2323], ["C", 0.0, 0.3333, 0.2323], ["H", 0.1667, 0.6667, 0.2555], ["H", 0.3333, 0.0, 0.2555], ["H", 0.1667, 0.1667, 0.2555], ["H", 0.3333, 0.5, 0.2555], ["H", 0.5, 0.8333, 0.2555], ["H", 0.5, 0.3333, 0.2555], ["H", 0.6667, 0.6667, 0.2555], ["H", 0.8333, 0.0, 0.2555], ["H", 0.6667, 0.1667, 0.2555], ["H", 0.8333, 0.5, 0.2555], ["H", 0.0, 0.8333, 0.2555], ["H", 0.0, 0.3333, 0.2555], ["La", 0.0731, 0.413, 0.9334], ["O", 0.3249, 0.0229, 0.75], ["O", 0.285, 0.4077, 0.8126], ["O", 0.3359, 0.9971, 0.863], ["Tm", 0.2029, 0.4961, 0.6591], ["O", 0.7657, 0.5131, 0.8762], ["La", 0.5297, 0.4923, 0.7933], ["O", 0.8801, 0.9376, 0.7742], ["O", 0.6766, 0.3275, 0.9648], ["La", 0.7496, 0.5537, 0.7291], ["O", 0.178, 0.3267, 0.9646], ["O", 0.5112, 0.3683, 0.7469], ["O", 0.5054, 0.5035, 0.6314], ["O", 0.8459, 0.4004, 0.7335], ["O", 0.995, 0.7848, 0.8534], ["O", 0.0934, 0.6297, 0.9107], ["Tm", 0.4299, 0.8689, 0.865], ["La", 0.0752, 0.1833, 0.7881], ["O", 0.5466, 0.2883, 0.8159], ["La", 0.6729, 0.9172, 0.7972], ["O", 0.5058, 0.5003, 0.9625], ["O", 0.0167, 0.581, 0.8112], ["O", 0.7199, 0.7797, 0.7096], ["O", 0.4323, 0.658, 0.6784], ["La", 0.4655, 0.7281, 0.7263], ["O", 0.7625, 0.5478, 0.781], ["O", 0.064, 0.8932, 0.6925], ["O", 0.2928, 0.2309, 0.8776], ["La", 0.2577, 0.4249, 0.8635], ["Tm", 0.2629, 0.7861, 0.9384], ["Tm", 0.6419, 0.6915, 0.6623], ["O", 0.1649, 0.3226, 0.6304], ["O", 0.3151, 0.6513, 0.9639], ["O", 0.8723, 0.1487, 0.8199], ["O", 0.1532, 0.3383, 0.693], ["O", 0.6589, 0.839, 0.6306], ["La", 0.3994, 0.0551, 0.798], ["La", 0.15, 0.1192, 0.6635], ["O", 0.5061, 0.0074, 0.6301], ["La", 0.0172, 0.5796, 0.8629], ["O", 0.8169, 0.6769, 0.6297], ["La", 0.5337, 0.1527, 0.7254], ["Tm", 0.1933, 0.8348, 0.7234], ["O", 0.3374, 0.1753, 0.6302], ["O", 0.27, 0.6448, 0.8523], ["O", 0.1568, 0.0333, 0.8143], ["Tm", 0.9362, 0.9243, 0.7289], ["O", 0.2177, 0.682, 0.749], ["La", 0.8222, 0.3557, 0.7854], ["La", 0.9464, 0.7656, 0.7979], ["O", 0.6924, 0.5225, 0.6801], ["Tm", 0.532, 0.3411, 0.6539], ["O", 0.5104, 0.7012, 0.7766], ["La", 0.856, 0.9185, 0.9365], ["La", 0.2481, 0.6041, 0.7948], ["La", 0.7615, 0.5188, 0.9323], ["Tm", 0.8559, 0.1315, 0.8647], ["La", 0.5456, 0.2594, 0.8662], ["O", 0.4613, 0.9646, 0.9658], ["O", 0.3473, 0.1535, 0.9667], ["O", 0.461, 0.8929, 0.8186], ["O", 0.6492, 0.831, 0.9644], ["O", 0.8336, 0.1593, 0.9603], ["O", 0.9821, 0.7682, 0.746], ["O", 0.3069, 0.4922, 0.741], ["O", 0.8349, 0.7001, 0.9648], ["O", 0.33, 0.6671, 0.6282], ["Tm", 0.3788, 0.8412, 0.6573], ["O", 0.0431, 0.3784, 0.7725], ["O", 0.6871, 0.3292, 0.6297], ["Tm", 0.0906, 0.4621, 0.728], ["O", 0.0298, 0.0193, 0.9658], ["O", 0.3169, 0.4849, 0.9117], ["O", 0.0204, 0.5046, 0.6316], ["O", 0.4167, 0.9178, 0.7026], ["O", 0.9927, 0.9957, 0.6298], ["Tm", 0.3047, 0.3104, 0.7234], ["O", 0.4574, 0.837, 0.9116], ["O", 0.1805, 0.8288, 0.6322], ["O", 0.9836, 0.5081, 0.9644], ["O", 0.6857, 0.6954, 0.9107], ["O", 0.109, 0.141, 0.7399], ["O", 0.3946, 0.226, 0.6908], ["O", 0.1523, 0.8385, 0.9664], ["O", 0.0117, 0.3368, 0.8803], ["La", 0.617, 0.1166, 0.9346], ["O", 0.1408, 0.6274, 0.6898], ["Tm", 0.7839, 0.7265, 0.8676], ["Tm", 0.4923, 0.6672, 0.9339], ["Tm", 0.1463, 0.0129, 0.8593], ["O", 0.7005, 0.7239, 0.8263], ["O", 0.5539, 0.286, 0.9146], ["O", 0.6483, 0.0947, 0.877], ["La", 0.9698, 0.6603, 0.6611], ["La", 0.3366, 0.2816, 0.9322], ["O", 0.6215, 0.1095, 0.7701], ["O", 0.9171, 0.9772, 0.8806]]}, "definitions": "The barrier for holes is the channel's valence edge less the insulator's, and that for electrons is the insulator's conduction edge less the channel's. By our own rule, the glass's valence edge passes over one filled level for every 20 anions, which in oxides usually puts it 0.2 to 0.7 eV under the highest, and with nitrogen can put it further. Its conduction edge passes over up to as many empty levels that are spread over fewer than ten atoms.", "run_times": ["r²SCAN and HSE06 on the channel's crystal in our DFT code (8 atoms): 8 s on 16 vCPUs (Intel Xeon).", "melt, quench and vibrations of the glass with PET-MAD, 6 runs (95 atoms): 952 to 1,703 s each on 4 vCPUs (AMD EPYC, Intel Xeon).", "r²SCAN relaxation of the glass in our DFT code, 6 runs (95 atoms): 260 to 1,126 s each on 16 vCPUs (Intel Xeon).", "levels of the glass in our DFT code, once with HSE06 and twice with dielectric-dependent PBE0, 6 runs (95 atoms): 362 to 819 s each on 16 vCPUs (Intel Xeon).", "melt and quench of the insulator on the channel with PET-MAD, 10 runs (265 atoms): 527 to 1,507 s each on 16 vCPUs (AMD EPYC, Intel Xeon).", "r²SCAN relaxation of the stack in our DFT code, 10 runs (361 atoms): 283 to 789 s each on 16 vCPUs (Intel Xeon)."]}